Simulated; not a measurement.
{"formula": "Pb2CrF7", "space_group": "P2_1/c", "property": "lattice thermal conductivity", "of": {"temperature_K": 300}, "method": {"name": "the phonons' Boltzmann equation with three-phonon, four-phonon and isotope scattering but none by spins, and wave-like tunnelling between branches, on forces from r²SCAN+U", "program": "The DFT code, phono3py 4.13 and FourPhonon 1.3, with our own scripts for the force constants", "known_error": "In our tests near 300 K, some in PBEsol, crystals that were too anharmonic for this method or had imaginary modes came out at 0.3 to 4 times the measured value."}, "notes": ["The forces are those of the ferromagnetic state that was calculated, at 0 K. Heat that the spins carry is left out, and so is their scattering of phonons. That scattering would lower the lattice's part, above all where the spins are disordered. In our test at 300 K, MnF₂, MnO and MnTe, and NiO and Fe₂O₃ with a U, came out at 0.7 to 1.4 times their measured conductivities, but Cr₂O₃ at 3.4 times.", "An element's sites are numbered in the order in which the structure lists them.", "Wavevectors q are in the reciprocal axes of the conventional cell.", "The vibrations are calculated without spin–orbit coupling, which can shift them with such heavy atoms.", "The remaining notes are on the crystal's structure and ground state.", "In our tests on five chlorides and bromides, the gap in r²SCAN with a U was up to 1.5 eV too narrow. We have tested no fluoride, whose gap may be several eV too narrow.", "With spin–orbit coupling a gap in r²SCAN+U is usually too narrow, so it needn't be nearer the real one than the gap without.", "r²SCAN+U can choose the wrong magnetic order, or give one to a crystal that really has none."], "caution": "Some of these results are doubtful; see the notes after them.", "values": {"conductivity_W_per_m_K": null}, "structure": {"cell": {"a": 5.47, "b": 11.262, "c": 9.47, "beta": 91.2}, "sites": [["Pb", "4e", 0.2181, 0.1896, 0.0558], ["Pb", "4e", 0.241, 0.5606, 0.1376], ["Cr", "4e", 0.3008, 0.6329, 0.7055], ["F", "4e", 0.04, 0.7403, 0.7566], ["F", "4e", 0.0862, 0.0022, 0.1964], ["F", "4e", 0.1178, 0.1125, 0.505], ["F", "4e", 0.2103, 0.674, 0.5161], ["F", "4e", 0.4029, 0.5952, 0.8948], ["F", "4e", 0.4421, 0.0352, 0.8565], ["F", "4e", 0.471, 0.2368, 0.288]], "relaxed_in": "r²SCAN+U (U = 1 eV on Cr)", "starting_structure": "a measured one from the Crystallography Open Database"}, "ground_state": {"method": "r²SCAN+U", "program": "dft", "energy_above_hull_meV_per_atom": 0, "magnetic_order": "ferromagnetic", "kind_of_order_is_decided_in_this_method": false}, "notes_on_the_results": {"notes": ["The conductivity isn't settled, since at 300 K the calculated widths of its phonons are on average 10.5% of their frequencies, and we trust this perturbation theory only up to 8%. The fitted force constants give no imaginary phonon.", "The solution itself came to 0.69 W/(m K), as a mean over directions. That and the figures below may be far off, and count as no values. In our tests, crystals that were too anharmonic mostly came out at 0.4 to 0.9 times their measured conductivities, but CuI at 4 times. The force constants were fitted to the forces in 70 randomly displaced supercells, with Born charges found by perturbation theory with PBEsol+U, on the crystal as relaxed in that, with a U of 2.8 eV on Cr.", "By direction, the solution came to 0.75 W/(m K) along a, 0.66 along b and 0.65 along c, and its principal values are 0.58, 0.66 and 0.82. The lowest lies 32° from c.", "The heat capacity is 2.49 MJ/(m³ K). In displacements as large as classical thermal motion's, the cubic forces are 20% of the harmonic ones. The strongest bonds set that figure, which says little of a loosely held atom. Over all the modes, most of which carry little heat, the phonons' widths are on average 10.5% of their frequencies. Four-phonon collisions make 30% of the scattering of those that carry the heat.", "Half of the heat is carried by phonons below 36 cm⁻¹, and nine tenths below 331, in a spectrum that reaches 576 and whose widest gap runs from 354 to 407. Half is carried by free paths of over 1.2 nm, in modes that hold 1.9% of the heat capacity. Half is carried by phonons that are faster than 1.2 km/s, and half by those that live longer than 1.1 ps. These medians follow whichever modes still carry the heat, so more scattering can raise them.", "By frequency, in steps of 100 cm⁻¹ from zero, the shares of the heat are 71, 9, 8, 3, 4 and 5%. By branch, counted from the lowest at each wavevector, the first 6 carry 22, 14, 11, 3, 3 and 2%, and the other 114 together 44%.", "These are the 8 modes with the largest shares of the heat on this mesh of 105 wavevectors, each with its number of equivalent wavevectors, its frequency, speed and lifetime, and their joint share: branch 3 at q = (1/7, 0, 0), ×2, 28 cm⁻¹, 3.1 km/s, 4.2 ps, 5.1%; branch 1 at q = (1/7, 0, 0), ×2, 14 cm⁻¹, 1.5 km/s, 11 ps, 3.1%; branch 2 at q = (0, 1/3, 0), ×2, 19 cm⁻¹, 1.8 km/s, 5.9 ps, 3.0%; branch 1 at q = (1/7, 1/3, 1/5), ×4, 20 cm⁻¹, 1.8 km/s, 4.3 ps, 2.7%; branch 3 at q = (0, 0, 1/5), ×2, 17 cm⁻¹, 3.1 km/s, 2.7 ps, 2.4%; branch 1 at q = (1/7, 0, 1/5), ×2, 14 cm⁻¹, 1.3 km/s, 12 ps, 2.1%; branch 2 at q = (0, 0, 1/5), ×2, 14 cm⁻¹, 2.0 km/s, 5.0 ps, 1.9%; branch 2 at q = (1/7, 0, 0), ×2, 15 cm⁻¹, 1.9 km/s, 4.2 ps, 1.9%. The modes nearest Γ also stand for the longer waves that the mesh misses, so their shares, and those of the lowest frequencies, depend on the mesh. The four-phonon rates are sampled at random, so the lifetime and share of a mode that is scattered mostly that way can be far off.", "It would be 18% higher without four-phonon scattering, the same with one isotope of each element, and the same by relaxation times, which treat every collision as resisting the flow. Tunnelling between modes gives 71% of it, or 0.49 W/(m K), which is left out of the shares of the heat above. Our own correction for the longest sound waves, which phono3py's mesh samples poorly, gives 4% of the conductivity. In grains of 100 nm, whose walls scatter every phonon, it is 0.68 W/(m K), or 99% as much. That includes 0.49 W/(m K) of tunnelling, which was calculated again with the walls' scattering added to the modes' widths. Of the heat in those grains, tunnelling aside, half is carried below 38 cm⁻¹ and nine tenths below 340, and the lowest three branches carry 45%. With tunnelling, the conductivity within such a grain is 0.73 W/(m K) along a, 0.65 along b and 0.64 along c. Tunnelling isn't calculated again for the mean values without four-phonon scattering and with one isotope of each element, but is held at 0.49 W/(m K).", "By the fitted force constants, the lowest optical mode at Γ is 22 cm⁻¹, with 54% of its kinetic energy on Pb (41% on Pb2 and 13% on Pb1) and 41% on F (17% on F6); and the lowest mode of the waves that double the cell, at q = (1/2, 0, 0), is 8 cm⁻¹, with 51% of its kinetic energy on Pb (41% on Pb1 and 10% on Pb2) and 44% on F (15% on F7 and 13% on F4). Under 40 cm⁻¹ the fit can be off by tens of cm⁻¹, and can hide a weak instability. A mode can be low because its atoms are heavy, so these shares needn't show which atom is held most loosely.", "At 300 K its phonons are strongly damped. Heat then also shifts their frequencies, which is left out, and can change the value by a third or more.", "A separate calculation of its harmonic spectrum, by frozen waves, found no imaginary mode at its own wavevectors.", "The remaining notes are on the crystal's structure and ground state.", "The magnetic order is undecided, since the lowest states are too close to rank with confidence.", "The gap depends on the order: in r²SCAN+U and on the same k-points, another state, with opposed spins and no net moment, has a gap that is 0.18 eV wider.", "The ground state's band edges weren't searched for again with spin–orbit coupling, so its gap with that may be too wide."]}, "run_times": {"this_property": ["Drawing of randomly displaced supercells: 4 s on 4 vCPUs (AMD EPYC).", "r²SCAN+U single point, 74 runs (spin-polarised): from 21 s (120 atoms, 2 k-points) to 3.7 min (200 atoms, 4 k-points) on 16 vCPUs, summing to 1.9 h.", "PBEsol+U single point (40 atoms, 20 k-points, spin-polarised): 18 s on 16 vCPUs (Intel Xeon).", "PBEsol+U relaxation, 3 runs (40 atoms, spin-polarised): from 17 s (24 k-points, 2 steps) to 61 s (20 k-points, 11 steps) on 16 vCPUs (Intel Xeon), summing to 2.0 min.", "PBEsol+U single point with band energies, 2 runs (40 atoms, 84 k-points, spin-polarised): 55 s (bands at 5 k-points) and 78 s (bands at 58 k-points) on 16 vCPUs (Intel Xeon).", "PBEsol+U DFPT permittivity and Born charges with their ground state (40 atoms, 24 k-points, further k-points of its own for the field's response, spin-polarised): 2.0 min on 16 vCPUs (Intel Xeon).", "phono3py and FourPhonon, phonon Boltzmann transport with three-phonon scattering and randomly sampled four-phonon processes, after a fit of force constants to given forces (40 atoms, 105 three-phonon q-points): 16 min on 16 vCPUs (AMD EPYC).", "Together these used 37 vCPU-hours."]}}